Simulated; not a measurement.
{"formula": "Li3Tl3MgBr8", "space_group": "R-3m", "property": "spin–orbit splittings at the band edges", "method": {"name": "r²SCAN with spin–orbit coupling", "program": "dft", "known_error": "In our tests on 11 semiconductors with no atom heavier than tellurium, r²SCAN's split-off energies were typically 5% under the measured ones (in Carrier and Wei, arXiv:cond-mat/0403409), while its gaps are usually too narrow, and its spin splittings have had only one test against measurement (Sakano et al., arXiv:1205.3005)."}, "notes": ["The bands, and so the gap, were made self-consistent with spin–orbit coupling, with no atom moved.", "The crystal has an inversion, which with time reversal keeps every level twofold, so no band's spins are split.", "Coordinates of k are in the reciprocal axes of the conventional cell.", "The remaining notes are on the crystal's structure and ground state.", "Without spin–orbit coupling, the gap in r²SCAN+rVV10 of a halide of Tl or Pb is typically about 10% too narrow.", "With spin–orbit coupling a gap in r²SCAN+rVV10 is usually too narrow, so it needn't be nearer the real one than the gap without."], "structure": {"cell": {"a": 7.966, "c": 22.972}, "sites": [["Li", "9d", 0.5, 0, 0.5], ["Tl", "9e", 0.5, 0, 0], ["Mg", "3b", 0, 0, 0.5], ["Br", "6c", 0, 0, 0.2316], ["Br", "18h", 0.1636, 0.8364, 0.5646]], "relaxed_in": "r²SCAN+rVV10", "starting_structure": "a calculated one from the Alexandria database"}, "values": {"r²SCAN_gap_without_the_coupling_eV": 2.28, "r²SCAN_gap_with_the_coupling_eV": 2.1, "valence_top_at": "zone-boundary point k = (0, 0, 1.5)", "conduction_bottom_at": "Γ", "valence_spin_splitting_meV": 0, "valence_spin_splitting_coefficient_α_eV_Å": 0, "conduction_spin_splitting_meV": 0, "conduction_spin_splitting_coefficient_α_eV_Å": 0}, "ground_state": {"method": "r²SCAN+rVV10", "program": "dft", "energy_above_hull_meV_per_atom": 43, "magnetic_order": "none"}, "notes_on_the_results": {"notes": ["Without the coupling, neither edge is a threefold level that lies clear of the other bands, so no split-off energy is given."]}, "run_times": {"this_property": ["r²SCAN single point, 2 runs (15 atoms): 10 s (25 k-points) and 14 s (100 k-points) on 4 vCPUs (Intel Xeon).", "r²SCAN single point with band energies (15 atoms, 25 k-points, bands at 38 k-points): 6 s on 16 vCPUs (Intel Xeon).", "r²SCAN single point with band energies (15 atoms, 25 k-points, bands at 7 k-points): 9 s on 4 vCPUs (Intel Xeon).", "r²SCAN+SOC single point with band energies (15 atoms, 25 k-points, with a search for the band edges over many further k-points): 16 s on 16 vCPUs (Intel Xeon).", "Together these used 8.1 vCPU-minutes."]}}